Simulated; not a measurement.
{"formula": "CsAlSbH", "space_group": "R3m", "property": "effective masses", "method": {"name": "r²SCAN+rVV10 without spin–orbit coupling or phonons, as the bare bands' conductivity masses, averaged over each edge's carriers at 300 K", "program": "The DFT code and BoltzTraP2 26.3.1", "known_error": "In our tests against HSE06 with spin–orbit coupling, r²SCAN's mean masses were 8% off for the electrons of 12 semiconductors and 13% off for the holes of nine, which were mostly too light."}, "notes": ["A carrier's mass is the harmonic mean over directions.", "The distance to the next band is the least at one k-point, among the states within 0.1 eV of the edge.", "Spin–orbit coupling on its heavy atoms can change the masses markedly.", "Spin–orbit coupling splits a degenerate valence top, and can make the holes' density-of-states mass lighter.", "Values are capped at 50 mₑ. A heavier mass is only rough, and the interpolation's noise can make it far too light.", "Coordinates of k are in the reciprocal axes of the conventional cell.", "The remaining notes are on the crystal's structure and ground state.", "The gap in r²SCAN+rVV10 is typically 20 to 30% too narrow, by our tests.", "With spin–orbit coupling a gap in r²SCAN+rVV10 is usually too narrow, so it needn't be nearer the real one than the gap without."], "caution": "Some of these results are doubtful; see the notes after them.", "values": {"electron_mass_mₑ": 0.43, "electron_masses_by_direction_mₑ": {"in the ab plane": 0.31, "along c": 1.8}, "electron_density_of_states_mass_mₑ": 2.3, "effective_density_of_conduction_states_at_300_K_per_cm3": 8.5e+19, "conduction_bottom_at": "zone-boundary point k = (0, 0.5, 1)", "distance_to_the_next_conduction_band_eV": 0.65, "hole_mass_mₑ": 0.55, "hole_masses_by_direction_mₑ": {"in the ab plane": 0.37, "along c": "over 50"}, "hole_density_of_states_mass_mₑ": 2.2, "effective_density_of_valence_states_at_300_K_per_cm3": 7.9e+19, "valence_top_at": "zone-boundary point k = (0, 0, 1.5)", "distance_to_the_next_valence_band_eV": 0.0}, "structure": {"cell": {"a": 4.415, "c": 20.56}, "sites": [["Cs", "3a", 0, 0, 0], ["Al", "3a", 0, 0, 0.4841], ["Sb", "3a", 0, 0, 0.1935], ["H", "3a", 0, 0, 0.4037]], "relaxed_in": "r²SCAN+rVV10", "starting_structure": "a calculated one from the Alexandria database"}, "ground_state": {"method": "r²SCAN+rVV10", "program": "dft", "energy_above_hull_meV_per_atom": 0, "magnetic_order": "none"}, "notes_on_the_results": {"notes": ["Holes, whose edge lies at the zone-boundary point k = (0, 0, 1.5): 0.37 mₑ in the ab plane and 68 along c, with a harmonic mean of 0.55. Their density-of-states mass, with all bands and valleys, is 2.15 mₑ. Two bands meet at the edge, to within 5 meV.", "HSE06 puts the conduction bottom at zone-boundary point k = (0.5, 0, 0.5), so the electrons' masses may differ from these."]}, "run_times": {"this_property": ["r²SCAN+rVV10 single point with band energies, 7 runs (4 atoms, 108 k-points): from 5 s (bands at 1 k-point) to 12 s (bands at 320 k-points) on 4 vCPUs (AMD EPYC), summing to 60 s.", "BoltzTraP2, band interpolation and Boltzmann transport (4 atoms, 4 bands, 738 irreducible k-points): 32 s on 4 vCPUs (AMD EPYC).", "Together these used 6.1 vCPU-minutes."]}}